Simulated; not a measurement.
{"formula": "In3PO4", "space_group": "P6_3", "property": "point defect", "of": {"defect": "F on O's site", "site": ["O", "6c", 0.1319, 0.5513, 0.6177]}, "method": {"name": "r²SCAN supercell at one k-point, searched from several starting structures in PBEsol, corrected for its size, and set against HSE06's band edges", "program": "VASP 6.6.1, with our DFT code for the band edges and the permittivity, and pydefect 0.10.1 for the correction"}, "notes": ["Charges from +1 to −1 were calculated, in a supercell of 48 atoms whose images lie 9.6 Å apart. There, at one mean-value k-point, away from Γ, VASP relaxed twelve defect structures with PBEsol, and then, with r²SCAN, the best at each charge that the defect held. A relaxation stops, often at its first step in the second functional, once it is predicted to gain under 4 meV more in the first or 8 meV in the second, and that gain is counted. One that runs out of steps may have up to 50 meV left. The size correction (after Kumagai and Oba) uses a static permittivity of 19.4 to 19.8 by axis. Of two sites it is on the one that is lowest at a charge of +1, by 0.01 eV in PBEsol. Its other charges were started only there, and on another site its levels may differ.", "Only the nearest neighbours are listed, so longer bonds may be left out.", "The remaining notes are on the crystal's structure and ground state.", "The gap of an oxide of Zn, Cd, In or tetravalent Sn in r²SCAN is often half the real one."], "caution": "Some of these results are doubtful; see the notes after them.", "values": {"host_band_gap_eV": 1.18, "stable_charges": [1, -1], "transition_levels": [{"charges": "+1/-1", "above_valence_band_eV": 0.59, "below_conduction_band_eV": 0.59}], "formation_energy_with_fermi_level_at_valence_band_top_eV": {"+1": 0.67, "0": 1.7, "-1": 1.86}, "formation_energy_with_fermi_level_in_mid_gap_eV": 1.27, "growth_for_these_energies": {"favours_the_defect": "most", "chemical_potentials_from_elements_at_0_K_eV": {"F": -3.75, "O": -3.21}, "in_equilibrium_with": ["the phases into which the crystal would decompose, in its place", "elemental In", "solid In₃(PO₄)₂ from the Materials Project", "solid InF₂ from Alexandria", "solid InP from the Materials Project"]}, "capture_of_a_carrier": {"charge_before": 0, "captures": "hole", "zero_phonon_line_eV": 1.03, "relaxation_energy_eV": 0.41, "mean_phonon_energy_meV": 25, "huang_rhys_factor": 16.6, "classical_barrier_to_nonradiative_capture_eV": 0.23, "emission_peak_if_radiative_eV": 0.62, "emission_width_at_300_K_eV": 0.35}}, "structure": {"cell": {"a": 8.324, "c": 4.835}, "sites": [["In", "6c", 0.0871, 0.351, 0], ["P", "2b", "1/3", "2/3", 0.5107], ["O", "2b", "1/3", "2/3", 0.1896], ["O", "6c", 0.1319, 0.5513, 0.6177]], "relaxed_in": "r²SCAN", "starting_structure": "a calculated one, made by putting other elements into a structure from the Materials Project or the Crystallography Open Database and relaxing it with the learned potential PET-OMat"}, "ground_state": {"method": "r²SCAN", "program": "our DFT code", "energy_above_hull_meV_per_atom": 51, "magnetic_order": "none"}, "notes_on_the_results": {"notes": ["Aligned by the mean electrostatic potential, HSE06's valence-band top lies 0.13 eV below r²SCAN's, and its conduction-band bottom 0.12 eV above r²SCAN's, whose gap is 0.93 eV with the supercell's settings. Unless it is said below, a deep level stays put while those edges move, so its depth changes by that edge's shift.", "The level (+1/−1) takes more than one electron at once (negative U), and there the charge 0 lies 0.43 eV higher.", "At a charge of +1, it has 1 P at 1.61 Å, where O had 1 P at 1.55 Å. At a charge of −1, it has 2 In at 2.20 to 2.25 Å, where O had 1 P at 1.55 Å and 2 In at 2.40 Å (of which 1 P is now 3.21 Å away), and lies 0.7 Å off the site, and one P atom has moved 1.0 Å away from the defect's site.", "These energies put the crystal 51 meV per atom above its competing phases of other formulas, so it is taken as level with them, which narrows the chemical potentials' range or fixes them.", "At a charge of 0 the defect can capture a hole from the valence-band top, which frees 1.03 eV. The atoms then move, by 5.7 amu^½ Å in mass-weighted distance, and give 0.41 eV to phonons, so the emission peaks at 0.62 eV. Of that relaxation, 0.19 eV is the correction for the cell's size, mostly for the ions' polarisation beyond it. The motion and its forces are only those within the cell. By the forces that set off that motion, the phonons' mean energy is 25 meV, and so the Huang–Rhys factor is 17. That makes the band 0.24 eV wide at half its height in the cold, and 0.35 eV at 300 K. The two states' parabolas cross 0.23 eV up, which is the classical barrier to capture without light. Any error in HSE06's gap passes into these energies. This capture is at the level (+1/0), 1.03 eV above the valence-band top and 0.16 eV below the conduction-band bottom. That isn't among the levels above, since the state at a charge of 0 misses being stable by 0.43 eV where it comes nearest. In that state, with one unpaired electron and 66% of the atoms' spin on six In, it has 1 P at 1.61 Å, where O had 1 P at 1.55 Å. Stiff modes rule the phonons' mean energy, so the Huang–Rhys factor is a lower bound. In our tests in GaN, this method's emission peaks were 0.15 to 0.9 eV too low.", "F₂ and O₂ are taken as no richer than at 1000 K and 1 bar, and all else is at 0 K. No growth is in equilibrium with so unstable a crystal. Its own atoms' chemical potentials are on average 0.05 eV higher than those that are used, and one element's may be many times that, which would shift the formation energies, but not the levels."], "on_the_method": {"known_error": "Twenty donors' levels were 0.15 eV from measured ones on average, but the seven deeper than 0.1 eV were 0.4 off and the worst 1.4; formation energies were 0.5 eV off for Schottky and Frenkel pairs, nearly all in halides, and a like calculation of neutral oxygen vacancies was 0.8 eV off."}}, "run_times": {"this_property": ["Our DFT code, r²SCAN single point (16 atoms, 45 k-points): 10 s on 4 vCPUs (Intel Xeon).", "Our DFT code, HSE06 single point with band energies (16 atoms, 96 k-points, bands at 4 k-points): 3.0 min on 16 vCPUs (AMD EPYC).", "Our DFT code, r²SCAN single point with band energies (16 atoms, 96 k-points, bands at 4 k-points): 21 s on 4 vCPUs (AMD EPYC).", "Our DFT code, r²SCAN DFPT Γ-point phonons, permittivity and Born charges with their ground state (16 atoms, 96 k-points, further k-points of its own for the field's response): 85 s on 16 vCPUs (AMD EPYC).", "pydefect, finite-size charge corrections, 13 runs: 2 to 4 s each on 4 vCPUs, summing to 32 s.", "Its runs, timed or not, include those on the perfect crystal, and any on an element, but not those behind its hull of competing phases."]}}